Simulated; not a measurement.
{"subject": "Segregation of Ag in place of Ir to the Σ5 (310)[001] symmetric tilt boundary of IrAl (CsCl type)", "series": ["Guests in place of Ir at the Σ5 (310)[001] symmetric tilt boundary of IrAl (CsCl type), in which the guest changes", "Ag in place of Ir at the grain boundaries of IrAl (CsCl type), in which the boundary changes"], "method": "Plane-wave PAW r²SCAN, at a cutoff of 570 eV, with no spin–orbit coupling, zero-point energy or entropy. The periodic cell has 156 sites and one guest for every 0.85 nm² of the boundary, 9.0 Å from its images. Its size is fixed, and its second boundary, whose atoms are held, is 12.8 Å away. The learned potential PET-MAD proposed forms at the boundary from 31 starts. r²SCAN relaxed 4 of those forms, mostly the likeliest to be lowest. The perfect crystal, in a cell of 128 sites, was searched likewise. Throughout, the perfect crystal included, the guest replaces one Ir atom. It may prefer another sort of site, which isn't compared here. A guest beside a vacancy wasn't tried, and a large one may lie lower there. Relaxations ran to 0.015 eV/Å, looser than the program's default, on 4 k-points with a Gaussian smearing of 0.25 eV. Each energy is a single point on 26 k-points, at a smearing of 0.15 eV, with a search for lower electronic states, extrapolated to no smearing. In those the program solves a few k-points and interpolates to the rest, which isn't its default, and the search's trials take a coarser mesh. The other cells' meshes are about as dense. The other methods are such single points on r²SCAN's lowest structures, scaled to their own volume of IrAl: PBEsol (330 eV, lengths × 0.9984) and RPBE (330 eV, lengths × 1.0128). Neighbours are an element's atoms up to 1.25 times as far as its nearest. A segregation energy is a form's energy less that of the guest's lowest form in the perfect crystal, so a negative one means that the boundary binds it. The perfect crystal's lowest form was also relaxed in r²SCAN in a cell of 432 sites. That changes its lowest energy by -0.14 eV in r²SCAN, and the segregation energies count from there. PBEsol and RPBE take r²SCAN's change. Whether the guest would dissolve or precipitate isn't tested.", "known_errors": "In our tests on 6 cases in conducting compounds, twice the area moved the lowest segregation energy by 0.03 eV on average (3% of the mean size, and at most 0.05 eV), and the change in the work of separation by 0.02 eV on average (2% of the mean size, and at most 0.03 eV). Harder searches on other potentials found a form over 0.05 eV lower, in the bulk or at the boundary, in 1 of 20 random cases, and on the faces in 1 of 20. The wider cells were of NiAl, RuAl and TiN, the searches were in those, ZrN and TaN, and neither had a silicide or an antisite. Perfect IrAl is barely stable against vacancies, and in r²SCAN slightly unstable. ", "lab_check": "Too few measurements could be compared to pass or fail our segregation energies in conducting compounds. Against the only one, a loosely measured free energy in NiAl, r²SCAN bound the guest too strongly, by 438% of the measured size.", "clean_boundary": {"method": "r²SCAN", "crystal": "CsCl type", "sigma": 5, "disorientation_deg": 36.87, "energy_J_m2": 1.369, "excess_volume_A": 0.5, "work_of_separation_J_m2": 3.67, "roomiest_hole_radius_A": 2.25, "roomiest_hole_radius_in_the_bulk_A": 1.67, "repeat_in_coincidence_cells": 1, "found_by": "A search of 1,011 trials on interatomic potentials, ranked by the learned PET-MAD, varied the grains' slide, the boundary's number of atoms and its repeat, at the crystal's composition. r²SCAN relaxed the lowest candidates, and this is the lowest of those that ended soundly, or the simplest that ties with it."}, "in_the_perfect_crystal": [{"form": "in place of Ir", "r²SCAN": {"site_without_the_guest": {"neighbours": "8 Al at a mean 2.59 Å and 6 Ir at a mean 2.99 Å", "Voronoi_volume_A3": 13.4}, "guest_to_neighbours_A": {"Al": [2.61, 2.61, 2.61, 2.61, 2.61, 2.61, 2.61, 2.61], "Ir": [3.01, 3.02, 3.02, 3.02, 3.02, 3.02]}, "guest_Voronoi_volume_A3": 13.7, "largest_move_of_the_host_A": 0.02, "guest_Bader_charge_e": -0.96}}], "at_the_boundary": [{"form": "in place of Ir, 1.3 Å from the plane", "such_places_per_nm2": 7.06, "r²SCAN": {"site_without_the_guest": {"neighbours": "6 Al at a mean 2.58 Å and 5 Ir at a mean 2.88 Å", "Voronoi_volume_A3": 14.6}, "guest_to_neighbours_A": {"Al": [2.58, 2.58, 2.59, 2.6, 2.82, 2.82], "Ir": [2.62, 2.91, 2.97, 2.97, 2.98, 3.23]}, "guest_Voronoi_volume_A3": 15.6, "largest_move_of_the_host_A": 0.12, "guest_Bader_charge_e": -0.64, "segregation_energy_eV": -0.88}}, {"form": "in place of Ir, on the plane (the roomiest site)", "such_places_per_nm2": 3.53, "r²SCAN": {"site_without_the_guest": {"neighbours": "8 Al at a mean 2.67 Å and 6 Ir at a mean 3.16 Å", "Voronoi_volume_A3": 15.3}, "guest_off_that_site_A": 0.38, "guest_to_neighbours_A": {"Al": [2.68, 2.68, 2.68, 2.68, 2.92, 2.92, 2.92, 2.92], "Ir": [2.96, 2.97, 2.99, 2.99, 3.33, 3.33]}, "guest_Voronoi_volume_A3": 16.6, "largest_move_of_the_host_A": 0.12, "guest_Bader_charge_e": -0.51, "segregation_energy_eV": -0.81}}, {"form": "in place of Ir, 2.1 Å from the plane", "such_places_per_nm2": 7.06, "r²SCAN": {"site_without_the_guest": {"neighbours": "8 Al at a mean 2.62 Å and 5 Ir at a mean 2.99 Å", "Voronoi_volume_A3": 14.1}, "guest_to_neighbours_A": {"Al": [2.63, 2.64, 2.72, 2.72, 2.73, 2.73, 2.77, 2.77], "Ir": [2.88, 2.97, 2.97, 3.09, 3.22]}, "guest_Voronoi_volume_A3": 15.5, "largest_move_of_the_host_A": 0.16, "guest_Bader_charge_e": -0.75, "segregation_energy_eV": -0.46}}, {"form": "in place of Ir, 3.1 Å from the plane (the tightest site)", "such_places_per_nm2": 7.06, "r²SCAN": {"site_without_the_guest": {"neighbours": "8 Al at a mean 2.60 Å and 6 Ir at a mean 3.02 Å", "Voronoi_volume_A3": 13.6}, "guest_to_neighbours_A": {"Al": [2.58, 2.58, 2.59, 2.59, 2.67, 2.67, 2.72, 2.72], "Ir": [2.89, 2.97, 2.97, 2.97, 3.09, 3.36]}, "guest_Voronoi_volume_A3": 14.1, "largest_move_of_the_host_A": 0.12, "guest_Bader_charge_e": -0.95, "segregation_energy_eV": 0.0}}], "lowest_form": {"segregation_energy_eV": {"r²SCAN": -0.88, "PBEsol": -0.83, "RPBE": -0.81}, "agreement": "The methods agree on the sign. In r²SCAN, PBEsol and RPBE the boundary binds the guest. They span 0.07 eV, or 8% of the largest."}, "cohesion": {"method": "The cell is parted at the weakest cut that was found for the clean boundary (others may be as weak) by 13 Å of vacuum, with a dipole correction, and relaxed. The change in the work of separation is the guest's energy on the faces less that in its lowest form at the boundary (Rice and Wang's measure), so a positive one strengthens it and a negative one embrittles it. This is ideal brittle parting, with no plasticity, and it matters only as far as the guest gathers there. r²SCAN relaxed 6 of the potential's forms on the faces.", "lab_check": "Too few measurements could be compared to pass or fail our changes to cohesion in conducting compounds. r²SCAN had the right sign for 0 of 2 guests that mechanical tests find to strengthen NiAl's boundaries, or for 2 of 2 with the guest left where the cut finds it. No other compound was checked.", "with_the_guest_in_its_lowest_form_on_or_just_under_either_face": {"form": "in place of Ir, 1.1 Å beneath the outermost plane of a face that ends in Al, though open to the vacuum", "r²SCAN": {"site_without_the_guest": {"neighbours": "6 Al at a mean 2.53 Å and 5 Ir at a mean 3.00 Å"}, "guest_off_that_site_A": 0.83, "guest_to_neighbours_A": {"Al": [2.65, 2.65, 2.78, 2.79, 3.24, 3.24], "Ir": [2.79, 3.05, 3.05, 3.45]}, "largest_move_of_the_host_A": 0.16, "guest_Bader_charge_e": -0.32, "change_in_work_function_eV": -0.12, "segregation_energy_eV": -1.83}, "change_in_work_of_separation_eV_per_guest": {"r²SCAN": -0.96, "PBEsol": -0.89, "RPBE": -0.96}, "at_this_coverage": {"r²SCAN": {"J_m2": -0.18, "percent_of_the_clean_work": -4.9}}, "agreement": "The methods agree on the sign. In r²SCAN, PBEsol and RPBE it lowers the work of separation of the boundary. They span 0.07 eV, or 7% of the largest."}, "with_the_guest_left_where_that_cut_finds_it": {"form": "in place of Ir, 1.1 Å beneath the outermost plane of a face that ends in Al, though open to the vacuum", "r²SCAN": {"site_without_the_guest": {"neighbours": "6 Al at a mean 2.53 Å and 5 Ir at a mean 3.00 Å"}, "guest_off_that_site_A": 0.84, "guest_to_neighbours_A": {"Al": [2.65, 2.65, 2.78, 2.79, 3.22, 3.22], "Ir": [2.79, 3.05, 3.05, 3.42]}, "largest_move_of_the_host_A": 0.17, "guest_Bader_charge_e": -0.31, "change_in_work_function_eV": -0.12, "segregation_energy_eV": -1.77}, "change_in_work_of_separation_eV_per_guest": {"r²SCAN": -0.9, "PBEsol": -0.84, "RPBE": -0.91}, "at_this_coverage": {"r²SCAN": {"J_m2": -0.17, "percent_of_the_clean_work": -4.6}}, "agreement": "The methods agree on the sign. In r²SCAN, PBEsol and RPBE it lowers the work of this parting, which isn't the easiest. They span 0.07 eV, or 8% of the largest."}}, "structure": {"about": "The lowest form at the boundary, relaxed in r²SCAN, in Å, from the guest outwards. The boundary is normal to z.", "cell": [[8.981, 0.0, 0.0], [0.0, 9.467, 0.0], [0.0, 0.0, 25.613]], "atoms": "Ag 0.00 0.00 0.00; Al 1.56 -1.91 -0.74; Al -1.56 -1.91 -0.74; Al 1.52 0.99 -1.85; Al -1.53 0.99 -1.86; Ir 0.00 0.16 2.61; Al -1.50 2.01 1.31; Al 1.50 2.01 1.31; Ir 0.00 -0.93 -2.76; Ir 2.96 0.07 -0.05; Ir -2.96 0.07 -0.05; Ir 0.00 2.86 -0.84; Ir 0.00 -2.99 1.23; Ir -2.98 0.15 2.55; Ir 2.98 0.14 2.55; Al -1.48 -1.80 3.19; Al 1.48 -1.80 3.19; Ir 0.00 -3.71 -1.83; Ir 0.00 1.90 -3.73; Ir 2.99 -0.96 -2.80; Ir -2.99 -0.96 -2.80; Ir 2.99 2.87 -0.82; Ir -2.99 2.87 -0.82; Ir -2.99 -2.92 1.25; Ir 3.00 -2.92 1.25; Ir 0.00 2.95 3.37; Al -1.50 1.02 4.37; Al 1.50 1.02 4.37; Al 1.49 -0.02 -4.66; Al -1.50 -0.02 -4.66; Al 1.49 3.78 -2.74; Al -1.50 3.78 -2.74; Al 4.49 -1.84 -0.70; Al 1.49 -2.82 -3.73; Al -1.50 -2.82 -3.73; Al 1.49 -4.70 -0.04; Al -1.50 -4.70 -0.04; Al 4.49 0.95 -1.81; Al -4.49 1.95 1.27; Ir 3.00 -3.75 -1.84; Ir -3.00 -3.75 -1.84; Ir 3.00 1.90 -3.74; Ir -3.00 1.90 -3.74; Ir -3.00 2.93 3.37; Ir 3.00 2.93 3.37; Ir 0.00 -0.92 5.32; Al -1.51 -4.64 2.57; Al 1.51 -4.64 2.57; Ir 0.00 -3.67 4.35; Al -4.49 -1.79 3.20; Ir 0.00 -1.91 -5.65; Ir -2.99 -0.91 5.31; Ir 2.99 -0.91 5.31; Al -4.49 1.00 4.34; Ir -2.99 -3.67 4.35; Ir 2.99 -3.67 4.35; Al 4.49 3.76 -2.74; Al 4.49 -0.02 -4.67; Al 1.50 2.84 -5.63; Al -1.50 2.84 -5.63; Al 4.49 -4.68 -0.03; Al 4.49 -2.82 -3.74; Ir 0.00 1.94 6.26; Ir 0.00 0.92 -6.55; Ir 0.00 4.73 -4.64; Ir 2.99 -1.91 -5.65; Ir -2.99 -1.91 -5.65; Al 1.50 3.83 5.27; Al -1.50 3.83 5.27; Al -4.49 -4.64 2.57; Al -1.50 -2.78 6.25; Al 1.50 -2.78 6.25; Ir -3.00 1.94 6.26; Ir 3.00 1.94 6.26; Ir 2.99 0.92 -6.56; Ir -2.99 0.92 -6.56; Ir 2.99 4.73 -4.65; Ir -2.99 4.73 -4.65; Al -1.50 0.02 7.18; Al 1.50 0.02 7.18; Al 1.50 -3.83 -6.57; Al -1.50 -3.83 -6.57; Al 4.49 2.84 -5.64; Al 1.50 -0.96 -7.55; Al -1.50 -0.96 -7.55; Al -4.49 3.83 5.27; Al -4.49 -2.78 6.25; Ir 0.00 -1.88 8.17; Ir 0.00 3.77 -7.50; Al 4.49 0.01 7.17; Ir 0.00 -4.70 7.17; Al 1.50 2.86 8.15; Al -1.50 2.86 8.15; Al 1.50 1.86 -8.47; Al -1.50 1.86 -8.47; Al 4.49 -3.83 -6.57; Al 4.49 -0.96 -7.55; Ir 2.99 -1.88 8.17; Ir -2.99 -1.88 8.17; Ir 2.99 3.77 -7.50; Ir -2.99 3.77 -7.50; Ir 0.00 -2.92 -8.47; Ir 2.99 -4.70 7.17; Ir -2.99 -4.70 7.17; Ir 0.00 0.95 9.08; Ir 2.99 -2.92 -8.47; Ir -2.99 -2.92 -8.47; Ir 0.00 -0.05 -9.45; Ir 2.99 0.95 9.07; Ir -3.00 0.95 9.07; Al 4.49 2.87 8.15; Al 4.49 1.86 -8.47; Ir 2.99 -0.05 -9.46; Ir -2.99 -0.05 -9.46; Al 1.50 -3.81 9.08; Al -1.50 -3.81 9.08; Al 1.50 -0.94 10.07; Al -1.50 -0.94 10.07; Al 1.50 -1.95 -10.25; Al -1.50 -1.95 -10.25; Ir 0.00 2.74 -10.26; Ir 0.00 3.79 10.02; Al 1.50 4.67 -9.59; Al -1.50 4.67 -9.59; Al 4.49 -3.80 9.08; Ir 2.99 2.74 -10.26; Ir -3.00 2.74 -10.26; Al 4.49 -0.94 10.07; Ir 2.99 3.79 10.02; Ir -2.99 3.79 10.02; Al 1.50 1.87 10.98; Al -1.50 1.87 10.98; Al 4.49 -1.95 -10.25; Ir 0.00 -2.91 10.98; Al 4.49 4.67 -9.59; Al 1.50 0.88 -11.55; Al -1.50 0.88 -11.55; Ir 2.99 -2.91 10.99; Ir -2.99 -2.91 10.99; Ir 0.00 -0.05 11.98; Al 4.49 1.88 10.98; Ir 0.00 -3.69 -11.55; Ir 2.99 -0.05 11.98; Ir -2.99 -0.05 11.98; Al 4.49 0.88 -11.55; Ir 2.99 -3.69 -11.55; Ir -3.00 -3.69 -11.55; Al 1.50 -1.95 12.77; Al -1.50 -1.95 12.77; Al 1.50 4.67 12.11; Al -1.50 4.67 12.11; Ir 0.00 2.74 12.78; Ir 2.99 2.74 12.78; Ir -3.00 2.74 12.78; Al 4.49 -1.95 12.77; Al 4.49 4.67 12.11"}, "run_times": ["relaxations with the learned potential PET-MAD, which propose the guest's sites, 3 runs (128 to 156 atoms): 53 to 88 s each on 16 vCPUs (AMD EPYC, Intel Xeon).", "r²SCAN relaxation, 9 runs (128 to 156 atoms): 89 to 378 s each on 8 vCPUs (AMD EPYC).", "r²SCAN single point, with a search for lower electronic states, in the DFT code, 3 runs (128 to 156 atoms): 34 to 68 s each on one H200.", "r²SCAN single point, with a search for lower electronic states, in the DFT code, 6 runs (128 to 156 atoms): 322 to 861 s each on 16 vCPUs (AMD EPYC, Intel Xeon).", "PBEsol stresses of the perfect crystal, for its lattice, in the DFT code (2 atoms): 8 s on 16 vCPUs (AMD EPYC).", "PBEsol single point, with a search for lower electronic states, in the DFT code, 2 runs (128 to 156 atoms): 125 to 258 s each on 16 vCPUs (AMD EPYC, Intel Xeon).", "PBEsol single point, with a search for lower electronic states, in the DFT code (128 atoms): 16 s on one H200.", "RPBE stresses of the perfect crystal, for its lattice, in the DFT code (2 atoms): 8 s on 16 vCPUs (AMD EPYC).", "RPBE single point, with a search for lower electronic states, in the DFT code, 2 runs (128 to 156 atoms): 83 to 288 s each on 16 vCPUs (AMD EPYC, Intel Xeon).", "RPBE single point, with a search for lower electronic states, in the DFT code, 2 runs (128 to 156 atoms): 29 s each on one H200.", "PBEsol single point, with a search for lower electronic states, in the DFT code, 4 runs (156 atoms): 27 to 29 s each on one H100.", "RPBE single point, with a search for lower electronic states, in the DFT code, 3 runs (156 atoms): 20 to 30 s each on one H100.", "r²SCAN relaxation, 7 runs (156 atoms): 204 to 534 s each on 16 vCPUs (AMD EPYC, AMD EPYC 9755, Intel Xeon, Intel Xeon 6975P-C).", "r²SCAN relaxation, 3 runs (156 to 432 atoms): 18 to 21 s each on one H100.", "r²SCAN single point, with a search for lower electronic states, in the DFT code, 5 runs (128 to 432 atoms): 43 to 95 s each on one H100."]}